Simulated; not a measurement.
{"formula": "ZrPd15Bi4", "space_group": "P4/mmm", "property": "relaxed structure and formation energy", "method": {"name": "r²SCAN", "program": "dft", "known_error": "On compounds other than oxides and halides in our tests, it missed measured formation enthalpies by 0.06 eV per atom and volumes by 1.6% on average. Its competing phases and elements may have used any of our builds. Put on one zero, their energies agreed within 0.13 meV per atom in nine of ten, but about one magnetic run in fifty ended in another state."}, "notes": ["A learned potential took the relaxation's first steps, and DFT finished it. No distortion of lower symmetry was looked for, except any that an order of spins or orbitals brings, so the crystal may be unstable against one.", "The hull is built from a list of measured and predicted phases of these elements, in the same method. Most of those were relaxed by a learned potential and then loosely by DFT, which in a few left the potential's cell as it was.", "In our tests the cohesive energies of 22 transition metals missed by 0.4 eV per atom on average, and a compound carries its elements' errors in proportion.", "Without spin–orbit coupling, which lowers free atoms of Tl, Pb, Bi and Po, the cohesive energy is too high.", "The states at the Fermi level are averaged over about 0.1 eV.", "A label such as Pd1 counts that element's sites, in the structure's order.", "The formation energy is relative to ω-Zr (lower in r²SCAN than its usual form), fcc Pd (ferromagnetic in r²SCAN, unlike the real metal; the moments lower that metal by about 10 meV per Pd atom) and rhombohedral Bi.", "Our list of phases has no other structure of this formula, so none was compared."], "values": {"formation_energy_eV_per_atom": -0.337, "energy_above_hull_meV_per_atom": 28, "cohesive_energy_eV_per_atom": 4.15, "band_gap_eV": 0.0, "states_at_fermi_level_per_eV_per_atom": 0.77, "unenhanced_sommerfeld_coefficient_mJ_per_K2_per_mol_of_atoms": 1.81, "density_g_per_cm3": 12.31, "volume_Å3_per_atom": 17.02, "magnetic_order": "none", "formation_energy_with_spin_orbit_eV_per_atom": -0.298, "band_gap_with_spin_orbit_eV": 0.0, "states_at_fermi_level_with_spin_orbit_per_eV_per_atom": 0.68, "dimensions_of_bonding": 3, "is_polar": false, "nearest_neighbours_Å": {"Pd–Pd": 2.8, "Zr–Pd": 2.8, "Pd–Bi": 2.88}, "neighbours": {"Zr": "12 Pd (8 at 2.80 and 4 at 2.88 Å) [cuboctahedron]", "Pd1": "8 Pd at 2.80 Å and 4 Zr at 2.88 Å [cuboctahedron]", "Pd2, Pd3 and Pd4": "8 Pd at 2.88 to 2.92 Å and 4 Bi at 2.88 to 2.90 Å [cuboctahedron]", "Pd5": "2 Zr at 2.80 Å, 8 Pd (2 at 2.80, 4 at 2.88 and 2 at 2.92 Å) and 2 Bi at 2.96 Å [cuboctahedron]", "Pd6": "8 Pd (4 at 2.88, 2 at 2.90 and 2 at 2.91 Å) and 4 Bi (2 at 2.88 and 2 at 2.91 Å) [cuboctahedron]", "Bi1 and Bi2": "12 Pd at 2.88 to 2.96 Å [cuboctahedron]"}, "lowest_mixture_of_other_formulas": [{"formula": "Pd5Bi2", "space_group": "C2/m", "share_of_atoms": 0.7, "formation_energy_eV_per_atom": -0.256, "structure_is_from": "the Materials Project"}, {"formula": "ZrPd5", "space_group": "Cmmm", "share_of_atoms": 0.3, "formation_energy_eV_per_atom": -0.617, "structure_is_by_analogy": true}], "energy_above_that_mixture_meV_per_atom": 28}, "structure": {"cell": {"a": 4.073, "c": 20.513}, "sites": [["Zr", "1a", 0, 0, 0], ["Pd", "1c", 0.5, 0.5, 0], ["Pd", "2e", 0, 0.5, 0.5], ["Pd", "2h", 0.5, 0.5, 0.1958], ["Pd", "2h", 0.5, 0.5, 0.3981], ["Pd", "4i", 0, 0.5, 0.0936], ["Pd", "4i", 0, 0.5, 0.2975], ["Bi", "2g", 0, 0, 0.1981], ["Bi", "2g", 0, 0, 0.3991]], "relaxed_in": "r²SCAN", "before_relaxation": {"source": "a calculated one from the Alexandria database", "space_group": "P4/mmm", "cell": {"a": 4.115, "c": 20.666}, "sites": [["Zr", "1a", 0, 0, 0], ["Pd", "1c", 0.5, 0.5, 0], ["Pd", "2e", 0, 0.5, 0.5], ["Pd", "2h", 0.5, 0.5, 0.1964], ["Pd", "2h", 0.5, 0.5, 0.3984], ["Pd", "4i", 0, 0.5, 0.0936], ["Pd", "4i", 0, 0.5, 0.2978], ["Bi", "2g", 0, 0, 0.1978], ["Bi", "2g", 0, 0, 0.3991]]}}, "notes_on_the_results": {"notes": ["The values with spin–orbit coupling rest on a further run, with no atom moved. All the others leave it out. In our tests on four compounds of Pb, formation energies lay 0.12 eV per atom below measured enthalpies on average without the coupling, and 0.03 below with it. The coupling's change in the states at the Fermi level is only rough, above all near a band's edge, since its tetrahedra aren't corrected for the bands' curvature.", "No lower state came from starting with parallel or opposed spins."]}, "run_times": {"relaxation_and_ground_state": ["The learned potential PET-MAD, first guess at the structure, which DFT may not use (20 atoms): 12 s on 4 vCPUs (AMD EPYC).", "r²SCAN single point, 11 runs (20 atoms): from 36 s (98 k-points, light settings) to 77 s (98 k-points, spin-polarised, light settings) on 4 vCPUs (Intel Xeon), summing to 11 min.", "r²SCAN single point, 2 runs (20 atoms): 25 s (676 k-points) and 33 s (98 k-points, spin-polarised, light settings) on 16 vCPUs (Intel Xeon).", "r²SCAN relaxation (20 atoms, 128 k-points, 5 steps): 15 s on 16 vCPUs (Intel Xeon).", "r²SCAN single point with band energies (20 atoms, 128 k-points, bands at 96 k-points): 45 s on 16 vCPUs (Intel Xeon).", "r²SCAN single point with density of states (20 atoms, 50 k-points, 400-point k-mesh for the density of states): 8 s on 16 vCPUs (AMD EPYC).", "r²SCAN+SOC single point with density of states (20 atoms, 50 k-points, 400-point k-mesh for the density of states): 2.0 min on 16 vCPUs (Intel Xeon).", "Together these used 1.8 vCPU-hours."]}}